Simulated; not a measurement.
{"formula": "CrV(PO4)2F2", "space_group": "P-1", "property": "electric field gradients and quadrupole couplings", "method": {"name": "r²SCAN+U (U = 1 eV on Cr and 1 eV on V)", "program": "dft", "known_error": "In our tests on 74 crystals, none a known magnet or with a U, 83 quadrupole couplings lay typically 10% from the measured ones, but small ones can be far off, and in four salts with nearly degenerate d orbitals Fe's Mössbauer splittings were mostly 1.6 to 3 times too large."}, "notes": ["The gradients are for atoms at rest. Vzz is the tensor's principal value of largest size. A coupling is the size of eQVzz/h, for the isotope's tabulated quadrupole moment Q (Stone, IAEA, INDC(NDS)-0833, 2021). A site's number counts its element's sites in the structure's order.", "The gradients are those of the magnetic state, whose order, uneven filling of the orbitals or slight distortion can give a site a gradient or an asymmetry that the structure's symmetry forbids. Where it makes a site's atoms differ, the largest is given. An NQR line leaves out the hyperfine field of that order, which would split it.", "The remaining notes are on the crystal's structure and ground state.", "In our tests on oxides, the gap in r²SCAN with a U missed measured ones by 0.5 eV on average, and was about as often too wide as too narrow.", "r²SCAN+U can choose the wrong magnetic order, or give one to a crystal that really has none."], "caution": "The crystal's structure or ground state is in some doubt; see the notes after the results.", "values": {"sites": {"Cr": {"Vzz_1e21_V_per_m2": 6.46, "asymmetry": 0.14, "isotope": "53Cr", "quadrupole_coupling_size_MHz": 23.4, "highest_NQR_line_MHz": 11.8}, "V": {"Vzz_1e21_V_per_m2": 8.16, "asymmetry": 0.19, "Vzz_axis": "towards a neighbouring F", "isotope": "51V", "quadrupole_coupling_size_MHz": 10.3, "highest_NQR_line_MHz": 2.19}, "P": {"Vzz_1e21_V_per_m2": -4.07, "asymmetry": 0.63}, "O1": {"Vzz_1e21_V_per_m2": 9.42, "asymmetry": 0.28, "isotope": "17O", "quadrupole_coupling_size_MHz": 5.83, "highest_NQR_line_MHz": 1.72}, "O2": {"Vzz_1e21_V_per_m2": 9.41, "asymmetry": 0.27, "isotope": "17O", "quadrupole_coupling_size_MHz": 5.82, "highest_NQR_line_MHz": 1.72}, "O3": {"Vzz_1e21_V_per_m2": 9.34, "asymmetry": 0.29, "isotope": "17O", "quadrupole_coupling_size_MHz": 5.78, "highest_NQR_line_MHz": 1.71}, "O4": {"Vzz_1e21_V_per_m2": 8.79, "asymmetry": 0.39, "isotope": "17O", "quadrupole_coupling_size_MHz": 5.44, "highest_NQR_line_MHz": 1.59}, "F": {"Vzz_1e21_V_per_m2": 12.5, "asymmetry": 0.28}}}, "structure": {"cell": {"a": 5.024, "b": 5.155, "c": 7.194, "alpha": 110.24, "beta": 107.73, "gamma": 93.76}, "sites": [["Cr", "1a", 0, 0, 0], ["V", "1h", 0.5, 0.5, 0.5], ["P", "2i", 0.0838, 0.3736, 0.7486], ["O", "2i", 0.1484, 0.1385, 0.8236], ["O", "2i", 0.1646, 0.6648, 0.9207], ["O", "2i", 0.2471, 0.3665, 0.5943], ["O", "2i", 0.2399, 0.6855, 0.3858], ["F", "2i", 0.3539, 0.1865, 0.2428]], "relaxed_in": "r²SCAN+U (U = 1 eV on Cr and 1 eV on V)", "starting_structure": "a calculated one from the Materials Project"}, "ground_state": {"method": "r²SCAN+U", "program": "dft", "energy_above_hull_meV_per_atom": 49, "magnetic_order": "ferromagnetic", "kind_of_order_is_decided_in_this_method": false}, "notes_on_the_results": {"notes": ["By Löwdin's projections, V's d orbitals hold 3.00 electrons, and dxy + dx²−y² − (dxz + dyz)/2 − dz² is +0.14, with z along the axis of Vzz. These counts move charge from anions to cations, so they compare only between sites with like neighbours, and to about 0.03 electron. A positive imbalance makes Vzz more positive, but uneven p orbitals, which aren't counted, often outweigh it.", "The remaining notes are on the crystal's structure and ground state.", "The magnetic order is undecided, since the lowest states are too close to rank with confidence.", "The gap depends on the order: in r²SCAN+U and on the same k-points, another state, with opposed spins and no net moment, has a gap that is 0.09 eV wider."]}, "run_times": {"this_property": ["r²SCAN+U single point with electric field gradients (14 atoms, 300 k-points, spin-polarised): 42 s on 16 vCPUs (AMD EPYC).", "r²SCAN+U single point (14 atoms, 300 k-points, spin-polarised): 39 s on 16 vCPUs (AMD EPYC).", "Together these used 22 vCPU-minutes."]}}